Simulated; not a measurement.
{"subject": "Segregation of H as an interstitial to the Σ5 (310)[001] symmetric tilt boundary of IrAl (CsCl type)", "series": ["Guests as interstitials at the Σ5 (310)[001] symmetric tilt boundary of IrAl (CsCl type), in which the guest changes", "H as an interstitial at the grain boundaries of IrAl (CsCl type), in which the boundary changes"], "method": "Plane-wave PAW r²SCAN, at a cutoff of 570 eV, with no spin–orbit coupling, zero-point energy or entropy. The periodic cell has 156 sites and one guest for every 0.85 nm² of the boundary, 9.0 Å from its images. Its size is fixed, and its second boundary, whose atoms are held, is 12.8 Å away. The learned potential PET-MAD proposed forms at the boundary from 66 starts. r²SCAN relaxed 6 of those forms, mostly the likeliest to be lowest. The perfect crystal, in a cell of 128 sites, was searched likewise. The potential also started the guest on the host's sites, with that atom pushed into a hole or onto the face, and in further holes. Forms that DFT found lower from those are included. Throughout, the perfect crystal included, the guest is an added atom. It may prefer another sort of site, which isn't compared here. A guest beside a vacancy wasn't tried, and a large one may lie lower there. Relaxations ran to 0.015 eV/Å, looser than the program's default, on 4 k-points with a Gaussian smearing of 0.25 eV. Each energy is a single point on 26 k-points, at a smearing of 0.15 eV, with a search for lower electronic states, extrapolated to no smearing. In those the program solves a few k-points and interpolates to the rest, which isn't its default, and the search's trials take a coarser mesh. The other cells' meshes are about as dense. The other methods are such single points on r²SCAN's lowest structures, scaled to their own volume of IrAl: PBEsol (480 eV, lengths × 0.9984) and RPBE (480 eV, lengths × 1.0128). Neighbours are an element's atoms up to 1.25 times as far as its nearest. A Bader charge is left out where the program warned that the basins are ill-defined. A segregation energy is a form's energy less that of the guest's lowest form in the perfect crystal, so a negative one means that the boundary binds it. Whether the guest would dissolve or precipitate isn't tested.", "known_errors": "In our tests on 6 cases in conducting compounds, twice the area moved the lowest segregation energy by 0.03 eV on average (3% of the mean size, and at most 0.05 eV), and the change in the work of separation by 0.02 eV on average (2% of the mean size, and at most 0.03 eV). Harder searches on other potentials found a form over 0.05 eV lower, in the bulk or at the boundary, in 1 of 20 random cases, and on the faces in 1 of 20. The wider cells were of NiAl, RuAl and TiN, the searches were in those, ZrN and TaN, and neither had a silicide or an antisite. An added guest in a conducting compound has many forms. Perfect IrAl is barely stable against vacancies, and in r²SCAN slightly unstable. ", "lab_check": "Too few measurements could be compared to pass or fail our segregation energies in conducting compounds. Against the only one, a loosely measured free energy in NiAl, r²SCAN bound the guest too strongly, by 438% of the measured size.", "clean_boundary": {"method": "r²SCAN", "crystal": "CsCl type", "sigma": 5, "disorientation_deg": 36.87, "energy_J_m2": 1.369, "excess_volume_A": 0.5, "work_of_separation_J_m2": 3.67, "roomiest_hole_radius_A": 2.25, "roomiest_hole_radius_in_the_bulk_A": 1.67, "repeat_in_coincidence_cells": 1, "found_by": "A search of 1,011 trials on interatomic potentials, ranked by the learned PET-MAD, varied the grains' slide, the boundary's number of atoms and its repeat, at the crystal's composition. r²SCAN relaxed the lowest candidates, and this is the lowest of those that ended soundly, or the simplest that ties with it."}, "in_the_perfect_crystal": [{"form": "interstitial", "r²SCAN": {"nearest_site_of_the_clean_cell_A": 1.5, "guest_to_neighbours_A": {"Ir": [1.67, 1.67], "Al": [2.14, 2.14, 2.14, 2.14]}, "guest_Voronoi_volume_A3": 7.6, "largest_move_of_the_host_A": 0.17, "guest_Bader_charge_e": -0.31}}], "at_the_boundary": [{"form": "interstitial, on the plane", "such_places_per_nm2": 3.53, "r²SCAN": {"nearest_site_of_the_clean_cell_A": 1.74, "guest_to_neighbours_A": {"Ir": [1.79, 1.81, 1.95]}, "guest_Voronoi_volume_A3": 11.0, "largest_move_of_the_host_A": 0.1, "guest_Bader_charge_e": -0.12, "segregation_energy_eV": -1.62}}, {"form": "interstitial, 0.5 Å from the plane", "such_places_per_nm2": 7.06, "r²SCAN": {"nearest_site_of_the_clean_cell_A": 1.61, "guest_to_neighbours_A": {"Ir": [1.62], "Al": [2.19, 2.19, 2.32, 2.33]}, "guest_Voronoi_volume_A3": 10.1, "largest_move_of_the_host_A": 0.12, "guest_Bader_charge_e": -0.3, "segregation_energy_eV": -1.42}}, {"form": "interstitial, 0.4 Å from the plane", "such_places_per_nm2": 7.06, "r²SCAN": {"nearest_site_of_the_clean_cell_A": 1.75, "guest_to_neighbours_A": {"Ir": [1.77, 1.77], "Al": [2.15, 2.43]}, "guest_Voronoi_volume_A3": 9.6, "largest_move_of_the_host_A": 0.11, "guest_Bader_charge_e": -0.14, "segregation_energy_eV": -1.31}}, {"form": "interstitial, on the plane", "such_places_per_nm2": 3.53, "r²SCAN": {"nearest_site_of_the_clean_cell_A": 1.77, "guest_to_neighbours_A": {"Ir": [1.75, 1.75], "Al": [2.1, 2.11]}, "guest_Voronoi_volume_A3": 9.8, "largest_move_of_the_host_A": 0.14, "segregation_energy_eV": -1.09}}, {"form": "interstitial, 1.5 Å from the plane", "such_places_per_nm2": 7.06, "r²SCAN": {"nearest_site_of_the_clean_cell_A": 1.54, "guest_to_neighbours_A": {"Ir": [1.74, 1.83], "Al": [2.12, 2.12, 2.13, 2.13]}, "guest_Voronoi_volume_A3": 8.1, "largest_move_of_the_host_A": 0.32, "guest_Bader_charge_e": -0.33, "segregation_energy_eV": -1.01}}, {"form": "interstitial, on the plane", "such_places_per_nm2": 3.53, "r²SCAN": {"nearest_site_of_the_clean_cell_A": 1.53, "guest_to_neighbours_A": {"Ir": [1.62], "Al": [2.07, 2.07, 2.07, 2.07]}, "guest_Voronoi_volume_A3": 9.4, "largest_move_of_the_host_A": 0.09, "guest_Bader_charge_e": -0.51, "segregation_energy_eV": -0.87}}], "lowest_form": {"segregation_energy_eV": {"r²SCAN": -1.62, "PBEsol": -1.53, "RPBE": -1.42}, "agreement": "The methods agree on the sign. In r²SCAN, PBEsol and RPBE the boundary binds the guest. They span 0.20 eV, or 12% of the largest."}, "cohesion": {"method": "The cell is parted at the weakest cut that was found for the clean boundary (others may be as weak) by 13 Å of vacuum, with a dipole correction, and relaxed. The change in the work of separation is the guest's energy on the faces less that in its lowest form at the boundary (Rice and Wang's measure), so a positive one strengthens it and a negative one embrittles it. This is ideal brittle parting, with no plasticity, and it matters only as far as the guest gathers there. r²SCAN relaxed 7 of the potential's forms on the faces.", "lab_check": "Too few measurements could be compared to pass or fail our changes to cohesion in conducting compounds. r²SCAN had the right sign for 0 of 2 guests that mechanical tests find to strengthen NiAl's boundaries, or for 2 of 2 with the guest left where the cut finds it. No other compound was checked.", "doubts": ["Some of these results are doubtful; see the notes after them."], "with_the_guest_in_its_lowest_form_on_or_just_under_either_face": {"form": "added, 0.1 Å beyond the outermost plane of a face that ends in Al, near a site of Al, whose atom it has pushed out", "r²SCAN": {"site_without_the_guest": {"neighbours": "4 Ir at a mean 2.50 Å and 3 Al at a mean 2.90 Å"}, "guest_to_the_pushed_atom_A": 4.43, "guest_off_that_site_A": 1.49, "guest_to_neighbours_A": {"Ir": [1.79, 1.79]}, "largest_move_of_the_host_but_for_the_pushed_atom_A": 0.1, "guest_Bader_charge_e": -0.16, "change_in_work_function_eV": 0.0, "segregation_energy_eV": -2.67}, "change_in_work_of_separation_eV_per_guest": {"r²SCAN": -1.05, "PBEsol": -0.97, "RPBE": -0.93}, "at_this_coverage": {"r²SCAN": {"J_m2": -0.2, "percent_of_the_clean_work": -5.4}}, "agreement": "The methods agree on the sign. In r²SCAN, PBEsol and RPBE it lowers the work of separation of the boundary. They span 0.12 eV, or 11% of the largest."}, "with_the_guest_left_where_that_cut_finds_it": {"form": "added, 0.4 Å beyond the outermost plane of a face that ends in Al", "r²SCAN": {"guest_to_neighbours_A": {"Ir": [1.61]}, "largest_move_of_the_host_A": 0.12, "guest_Bader_charge_e": -0.13, "change_in_work_function_eV": -0.07, "segregation_energy_eV": -2.42}, "change_in_work_of_separation_eV_per_guest": {"r²SCAN": -0.8, "PBEsol": -0.69, "RPBE": -0.75}, "at_this_coverage": {"r²SCAN": {"J_m2": -0.15, "percent_of_the_clean_work": -4.1}}, "agreement": "The methods agree on the sign. In r²SCAN, PBEsol and RPBE it lowers the work of this parting, which isn't the easiest. They span 0.11 eV, or 14% of the largest."}, "notes_on_the_results": {"doubts": ["In a form that counts on the faces, the pushed Al atom lies 4.4 Å from the guest. So they're nearly two separate defects, which may gain more by parting further than was allowed."]}}, "structure": {"about": "The lowest form at the boundary, relaxed in r²SCAN, in Å, from the guest outwards. The boundary is normal to z.", "cell": [[8.981, 0.0, 0.0], [0.0, 9.467, 0.0], [0.0, 0.0, 25.613]], "atoms": "H 0.00 0.00 0.00; Ir 0.00 1.19 1.33; Ir 0.00 1.18 -1.37; Ir 0.00 -1.95 -0.03; Al 1.52 -0.75 1.96; Al -1.52 -0.75 1.96; Al 1.52 -0.76 -2.01; Al -1.52 -0.76 -2.01; Al 1.48 3.01 -0.02; Al -1.48 3.01 -0.02; Ir 2.99 1.19 1.28; Ir -2.99 1.19 1.28; Ir 2.99 1.18 -1.32; Ir -2.99 1.18 -1.32; Ir 2.99 -1.86 -0.03; Ir -2.99 -1.86 -0.03; Al 1.51 2.07 3.09; Al -1.52 2.07 3.09; Ir 0.00 -2.61 3.06; Al 1.51 2.06 -3.13; Al -1.51 2.06 -3.13; Ir 0.00 0.15 4.04; Ir 0.00 -2.62 -3.10; Ir 0.00 0.14 -4.08; Al 1.50 -3.60 1.29; Al -1.51 -3.60 1.29; Al 1.50 -3.61 -1.33; Al -1.51 -3.61 -1.33; Ir 0.00 3.98 2.09; Ir 0.00 3.97 -2.12; Al 4.49 -0.74 1.92; Al 4.49 -0.75 -1.97; Ir 3.00 -2.63 3.07; Ir 3.00 0.15 4.04; Ir -3.00 -2.63 3.07; Ir -3.00 0.15 4.04; Ir 2.99 -2.64 -3.11; Ir -3.00 -2.64 -3.11; Ir 2.99 0.14 -4.08; Ir -3.00 0.14 -4.08; Ir 2.99 3.98 2.07; Ir -3.00 3.98 2.07; Ir 2.99 3.97 -2.11; Ir -3.00 3.97 -2.11; Al 4.49 3.02 -0.02; Al 1.49 -1.72 4.97; Al -1.50 -1.72 4.97; Al 1.49 -1.73 -5.01; Al -1.50 -1.73 -5.01; Al 4.49 2.06 3.07; Ir 0.00 3.00 4.99; Al 4.49 2.05 -3.11; Ir 0.00 2.99 -5.03; Al 4.49 -3.59 1.28; Al 4.49 -3.60 -1.32; Al 1.50 1.08 5.90; Al -1.50 1.08 5.90; Al 1.49 1.07 -5.95; Al -1.50 1.07 -5.95; Al 1.49 -4.59 3.98; Al -1.50 -4.59 3.98; Al 1.49 -4.60 -4.02; Al -1.50 -4.60 -4.02; Ir 2.99 2.99 4.99; Ir -3.00 2.99 4.99; Ir 2.99 2.99 -5.02; Ir -3.00 2.99 -5.02; Al 4.49 -1.72 4.97; Ir 0.00 -3.64 5.89; Ir 0.00 -0.82 6.89; Al 4.49 -1.73 -5.01; Ir 0.00 -3.64 -5.93; Ir 0.00 -0.83 -6.93; Al 4.49 1.08 5.91; Al 4.49 1.07 -5.95; Ir 2.99 -3.64 5.89; Ir -3.00 -3.64 5.89; Ir 2.99 -0.82 6.89; Al 4.49 -4.60 3.98; Ir -3.00 -0.82 6.89; Ir 2.99 -3.65 -5.93; Ir -3.00 -3.65 -5.93; Al 4.49 -4.60 -4.02; Ir 2.99 -0.83 -6.93; Ir -3.00 -0.83 -6.93; Ir 0.00 2.01 7.80; Al 1.49 3.93 6.88; Al -1.50 3.93 6.88; Al 1.49 3.92 -6.92; Al -1.50 3.92 -6.92; Ir 0.00 2.01 -7.84; Al 1.49 -2.74 7.80; Al -1.50 -2.74 7.80; Al 1.49 -2.75 -7.85; Al -1.50 -2.75 -7.85; Ir 2.99 2.01 7.80; Ir -3.00 2.01 7.80; Ir 2.99 2.01 -7.84; Ir -3.00 2.01 -7.84; Al 1.49 0.13 8.79; Al -1.50 0.13 8.79; Al 1.49 0.13 -8.83; Al -1.50 0.13 -8.83; Al 4.49 3.93 6.88; Al 4.49 3.92 -6.92; Al 4.49 -2.74 7.80; Al 4.49 -2.75 -7.85; Al 4.49 0.13 8.79; Ir 0.00 -1.84 9.70; Ir 0.00 -4.61 8.74; Al 4.49 0.13 -8.83; Ir 0.00 -4.61 -8.78; Ir 0.00 -1.84 -9.75; Al 1.49 2.95 9.70; Al -1.50 2.95 9.70; Al 1.49 2.94 -9.75; Al -1.50 2.94 -9.75; Ir 2.99 -1.84 9.71; Ir 2.99 -4.61 8.74; Ir -3.00 -1.84 9.71; Ir -3.00 -4.61 8.74; Ir 2.99 -4.61 -8.78; Ir -3.00 -4.61 -8.78; Ir 2.99 -1.84 -9.75; Ir -3.00 -1.84 -9.75; Ir 0.00 1.03 10.70; Ir 0.00 1.03 -10.74; Al 4.49 2.95 9.70; Al 4.49 2.94 -9.75; Ir 2.99 1.03 10.70; Ir -3.00 1.03 10.70; Ir 2.99 1.03 -10.74; Ir -3.00 1.03 -10.74; Al 1.49 -3.72 10.83; Al -1.50 -3.72 10.83; Al 1.49 -3.72 -10.87; Al -1.50 -3.72 -10.87; Al 1.49 -0.88 11.49; Al -1.50 -0.88 11.49; Al 1.49 -0.88 -11.53; Al -1.50 -0.88 -11.53; Ir 0.00 3.81 11.50; Ir 0.00 3.81 -11.54; Al 4.49 -3.72 10.83; Al 4.49 -3.72 -10.87; Al 4.49 -0.88 11.49; Al 4.49 -0.88 -11.53; Ir 2.99 3.81 11.50; Ir -3.00 3.81 11.50; Ir 2.99 3.81 -11.54; Ir -3.00 3.81 -11.54; Al 1.49 1.95 12.79; Al -1.50 1.95 12.79; Ir 0.00 -2.62 12.79; Ir 2.99 -2.62 12.79; Ir -3.00 -2.62 12.79; Al 4.49 1.95 12.79"}, "run_times": ["relaxations with the learned potential PET-MAD, which propose the guest's sites, 4 runs (128 to 156 atoms): 123 to 252 s each on 16 vCPUs (AMD EPYC).", "r²SCAN relaxation, 10 runs (128 to 157 atoms): 139 to 683 s each on 8 vCPUs (AMD EPYC, Intel Xeon).", "r²SCAN single point, with a search for lower electronic states, in the DFT code, 5 runs (128 to 157 atoms): 34 to 73 s each on one H200.", "r²SCAN single point, with a search for lower electronic states, in the DFT code, 7 runs (129 to 157 atoms): 370 to 1,348 s each on 16 vCPUs (AMD EPYC, Intel Xeon).", "PBEsol stresses of the perfect crystal, for its lattice, in the DFT code (2 atoms): 8 s on 16 vCPUs (AMD EPYC).", "PBEsol single point, with a search for lower electronic states, in the DFT code, 2 runs (128 to 129 atoms): 137 to 142 s each on 16 vCPUs (AMD EPYC, Intel Xeon).", "RPBE stresses of the perfect crystal, for its lattice, in the DFT code (2 atoms): 8 s on 16 vCPUs (AMD EPYC).", "RPBE single point, with a search for lower electronic states, in the DFT code, 2 runs (128 to 129 atoms): 97 to 145 s each on 16 vCPUs (AMD EPYC, Intel Xeon).", "PBEsol single point, with a search for lower electronic states, in the DFT code, 4 runs (156 to 157 atoms): 25 to 46 s each on one H200.", "RPBE single point, with a search for lower electronic states, in the DFT code, 4 runs (156 to 157 atoms): 21 to 31 s each on one H200.", "r²SCAN relaxation (156 atoms): 204 s on 16 vCPUs (AMD EPYC).", "r²SCAN relaxation, 6 runs (157 atoms): 14 to 20 s each on one H200.", "r²SCAN relaxation, 3 runs (156 to 157 atoms): 14 to 21 s each on one H100.", "r²SCAN single point, with a search for lower electronic states, in the DFT code (157 atoms): 77 s on one H100.", "PBEsol single point, with a search for lower electronic states, in the DFT code (157 atoms): 46 s on one H100.", "RPBE single point, with a search for lower electronic states, in the DFT code (157 atoms): 35 s on one H100."]}